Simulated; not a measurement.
{"formula": "Zr3Ni5", "space_group": "Cmcm", "property": "Bader charges", "method": {"name": "r²SCAN, with Bader's analysis of the density", "program": "our DFT code", "known_error": "In our tests on over 100 crystals, our DFT code's and VASP's mean charges of an element differed by 0.01 e in the median, and by about 0.3 e at most, in perchlorates, where our DFT code's match a calculation with all the electrons."}, "notes": ["Sites are numbered by element in the order of the structure's list, and are given only where an element's atoms differ by 0.05 e or more.", "A Bader charge is not an oxidation state: in a salt it's usually smaller, and in an alloy it also counts how the atoms share the space.", "Our own script averages the atoms' charges, and gives any maximum of the density on a bond between two like atoms of a non-metal or metalloid to those atoms.", "Electrons between the atoms, as in an electride, count as an atom's unless the density has a maximum there."], "structure": {"cell": {"a": 8.246, "b": 6.401, "c": 8.944}, "sites": [["Zr", "4c", 0, 0.1507, 0.25], ["Zr", "8e", 0.2983, 0, 0], ["Ni", "4c", 0, 0.5503, 0.25], ["Ni", "8f", 0, 0.1749, 0.5575], ["Ni", "8g", 0.2146, 0.7955, 0.25]], "relaxed_in": "r²SCAN", "starting_structure": "a calculated one from the Alexandria database"}, "values": {"mean_charges_e": {"Zr": 1.54, "Ni": -0.93}, "charges_of_unlike_sites_e": {"Ni1": -0.78, "Ni2": -1.01, "Ni3": -0.92}, "mean_basin_volumes_Å3": {"Zr": 13.7, "Ni": 15.4}}, "ground_state": {"method": "r²SCAN", "program": "our DFT code", "energy_above_hull_meV_per_atom": 33, "magnetic_order": "none"}, "run_times": {"this_property": ["Our DFT code, r²SCAN single point with Bader charges (16 atoms, 400 k-points): 32 s on 16 vCPUs (AMD EPYC)."]}}